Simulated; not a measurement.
{"property": "core-level binding energies and their shifts (XPS)", "surface": "bare GaAs(110)", "species": "MoF6 (molybdenum hexafluoride), adsorbed whole. Its Mo is bonded to 1 As of the surface.", "structure_from": "r²SCAN+rVV10 in our DFT code relaxed it, after a search with a learned potential. It's the lowest structure found in which the adsorbate stays whole, and its reactions, which may lead lower, weren't searched for. In that functional it lies at -0.89 eV from the clean slab and the free adsorbate.", "series": ["Core levels after adsorption of compounds of Mo on bare GaAs(110), changing the ligands", "Core levels after adsorption of the compounds MF6 on bare GaAs(110), changing the central atom M"], "slab": "The slab was cut from the bulk crystal, with 5 atomic layers and a bare, relaxed back. The lowest 2 are held. Here its cell has 30 Ga, 30 As, Mo and 6 F in all, on 1.35 nm², which makes 0.74 of the added species per nm².", "definition": "A binding energy is the energy that takes one electron out of that atom's core shell, with the other electrons relaxed and the nuclei held, as in the main line of an X-ray photoelectron spectrum (XPS). It counts from the clean face's vacuum level, with the substrate's own lines held where they are on the clean face, as spectra are aligned in practice. A measured spectrum counts from the sample's Fermi level, and so lies several eV lower, so it's the distances between the lines here, the substrate's included, that compare with one. A shift is this line less the other, so that a positive one is a higher binding energy. Its initial-state part is the change in the depth of the shell's Kohn–Sham level without a hole, and its final-state part is the rest, which is negative where the hole is better screened. Satellites, multiplets and vibrations are left out.", "method": "Plane-wave PAW DFT in VASP 6.6.1, in r²SCAN, HSE06 and PBEsol, all on that one structure, with a cutoff of 450 eV, real-space projectors, Gaussian smearing of 0.05 eV, a shifted 2×2 mesh, and the Coulomb kernel cut off across the vacuum. The PAW files are Ga_d, As_GW, Mo_sv and F. Each energy is the difference of two self-consistent total energies, with and without the hole (ΔSCF). The hole is spherical and has no spin, and the rest of the core is frozen. The runs have no spin. The electron leaves the slab. Our own classical correction turns the thin slab, with a hole in every cell, into a thick solid with one hole. It treats the hole as a charge in a layered dielectric (after Komsa and Pasquarello, Phys. Rev. Lett. 110, 095505, 2013), whose permittivity is the slab's own answer to a field in r²SCAN. With a hole the bands' fillings are held, with few or no empty bands, so VASP's warnings of too few bands and of their order are expected. The energy is minimised until a step gains under 3 meV, or for at most 16 steps (twice, if those still gain over 30), in PBEsol from the ground state's orbitals, and then in each other functional from the last one's. That aims at the state which grows out of the ground state, though where the hole pulls an empty level down, electrons can drift into it. HSE06 took one point of that mesh, plus r²SCAN's change from there to the whole mesh. Charges are Bader's, from critic2, and count the hole's own. They're only a rough guide to a shift, since a hole makes its atom's basin swell, and the border between two atoms of one element moves easily. So a species' gain of Bader electrons overstates what the hole draws from the slab, most of all where its atom is bonded to the surface. A bond here is a distance within about 0.4 Å of the sum of two covalent radii.", "scale": "", "known_errors": "Our lab check was on bare and ended faces of Si, Ge, diamond and SiC, small organic molecules on Si and Ge, and bare III–V faces. r²SCAN missed 31 measured shifts between two lines of one element in one sample by 0.12 eV on average, or 25% of their mean size (HSE06 by 0.12 eV and PBEsol by 0.14 eV), and by 0.6 at most, and had the right sign in 24 of the 25 of 0.2 eV or more. It missed 6 distances between lines of unlike elements by 0.17 eV on average, or 0.06% (HSE06 by 0.16 eV and PBEsol by 0.24 eV), and by 0.3 at most. In a change of those from one species or surface to another it missed by 0.23 eV, or 25% of the changes' mean size. That met our own marks. It had no case like this one, with such a species on this sort of substrate, so these values' errors may be larger. A transition metal's own line in a compound is less sure: r²SCAN missed 6 measured shifts of Ti, Cr, Fe and Co between gases by 0.45 eV on average, or 18% (HSE06 by 0.30 eV). The scale of Mo, As and Ga is set in a metallic crystal, and carries over to other materials less well. On such scales r²SCAN's binding energies of gases were off from measurements by -0.1 to +0.1 eV for Sn, -1.2 to -0.3 eV for Ti, -1.1 to -0.3 eV for Cr, +0.3 to +0.4 eV for Fe and +0.2 to +0.9 eV for Co (at most 0.3%), and no other element was tested. A distance between such a line and another element's has that error too, and shifts between like compounds should be surer. On the molecules by which we chose the PAW files, r²SCAN's shifts differed on average from those of all-electron PySCF, whose whole core relaxes, by 0.17 eV for Mo (3%; 4 molecules; 0.04 eV in the final-state part alone), 0.03 eV for F (3%; 8 molecules; 0.01 eV in the final-state part alone), 0.07 eV for As (3%; 3 molecules; 0.03 eV in the final-state part alone) and 0.04 eV for Ga (2%; 4 molecules; 0.29 eV in the final-state part alone). In tests on a few insulators and semiconductors, a line moved by 0.03 eV on average and 0.16 at most with the holes twice as far apart, at the same coverage (21 holes, in PBEsol); by 0.03 eV on average and 0.10 at most with a thicker slab (9 holes, in PBEsol); by 0.01 eV on average and 0.08 at most with a finer k-mesh (15 holes, in PBEsol); by 0.03 eV on average and 0.13 at most with a cutoff of 600 eV and exact projectors (9 holes, in r²SCAN). Between our thin slabs of one compound, the distance of the substrate's own lines from each other varies by up to about 0.4 eV (0.7 in SrTiO₃). No shift of a surface species from a free molecule was checked against measurements, and such a one also has the error of the face's vacuum level. The lines are for this coverage, and include the field of the species in the other cells. In three PBEsol tests outside metals, a quarter of the coverage moved a line by 0.14 to 0.37 eV, or 14 to 27% of the species' change to the vacuum level. A line also depends on its structure: bonds 0.02 Å shorter moved one molecule's Hf 4f by 0.22 eV.", "substrate": {"about": "Its own lines are of a hole on one atom near the clean slab's middle, which is only 4 Å under its outermost atoms, moved by their initial-state shifts to the mean of that element's atoms there.", "binding_energy_eV": {"Ga 2p3/2": {"r²SCAN": 1121.82, "HSE06": 1121.84, "PBEsol": 1121.66}, "As 3d5/2": {"r²SCAN": 45.7, "HSE06": 45.74, "PBEsol": 45.76}}, "electronic_permittivity_in_the_slab's_middle_in_r²SCAN": 14.0, "change_of_the_vacuum_level_from_the_clean_face's_in_r²SCAN_eV": 0.48}, "lines": [{"line": "Mo 3d5/2", "atom": "Mo1", "which_is": "Mo in MoF6, bonded to 6 F, and to As of the surface", "atoms_like_it_with_itself": 1, "bond_lengths_ang": {"F": [1.84, 1.84, 1.85, 1.85, 1.98, 1.98], "surface As": [2.86]}, "height_over_the_clean_face's_outermost_heavy_atom_ang": 2.0, "doubt": "Its energy was slow to settle, probably as electrons drifted into a level that the hole pulls down. So every functional's value may include some or all of that transfer, and a measured line may be split, or lie higher. The functionals differ by over 1 eV, which is far more than usual.", "binding_energy_eV": {"r²SCAN": 237.63, "HSE06": 238.41, "PBEsol": 237.13}, "shifts": [{"from": "free MoF6's Mo bonded to 6 F", "eV": {"r²SCAN": -6.04, "HSE06": -6.42, "PBEsol": -5.79}, "initial-state_part_in_r²SCAN_eV": -1.6, "final-state_part_in_r²SCAN_eV": -4.44}], "in_r²SCAN": {"bader_charge_without_and_with_the_hole_e": [2.88, 2.49], "species'_gain_of_bader_electrons_with_the_hole": 1.01, "correction_for_the_hole's_images_already_included_eV": 1.96}}, {"line": "F 1s", "atom": "F2", "which_is": "F in MoF6, bonded to Mo", "atoms_like_it_with_itself": 6, "bond_lengths_ang": {"Mo": [1.98]}, "height_over_the_clean_face's_outermost_heavy_atom_ang": 0.7, "doubt": "Its energy was slow to settle, probably as electrons drifted into a level that the hole pulls down. So every functional's value may include some or all of that transfer, and a measured line may be split, or lie higher. ", "binding_energy_eV": {"r²SCAN": 689.66, "HSE06": 689.64, "PBEsol": 689.62}, "shifts": [{"from": "free MoF6's F bonded to Mo", "eV": {"r²SCAN": -3.48, "HSE06": -3.57, "PBEsol": -3.48}, "initial-state_part_in_r²SCAN_eV": -1.3, "final-state_part_in_r²SCAN_eV": -2.18}], "in_r²SCAN": {"bader_charge_without_and_with_the_hole_e": [-0.7, -0.03], "species'_gain_of_bader_electrons_with_the_hole": 0.35, "range_of_the_like_atoms'_initial-state_shifts_from_this_one_eV": [-0.06, 0.4], "correction_for_the_hole's_images_already_included_eV": 2.16}}, {"line": "As 3d5/2", "atom": "As3", "which_is": "surface As bonded to 3 Ga, and to Mo of the species", "atoms_like_it_with_itself": 1, "bond_lengths_ang": {"Ga": [2.45, 2.45, 2.47], "species Mo": [2.86]}, "height_over_the_clean_face's_outermost_heavy_atom_ang": -0.2, "binding_energy_eV": {"r²SCAN": 45.93, "HSE06": 46.09, "PBEsol": 45.96}, "shifts": [{"from": "the substrate's own line", "eV": {"r²SCAN": 0.23, "HSE06": 0.35, "PBEsol": 0.2}, "initial-state_part_in_r²SCAN_eV": 0.33, "final-state_part_in_r²SCAN_eV": -0.1}], "in_r²SCAN": {"bader_charge_without_and_with_the_hole_e": [-0.56, -0.69], "correction_for_the_hole's_images_already_included_eV": 2.1}}], "agreement_of_the_functionals": {"shifts_whose_sign_they_agree_on": 3, "shifts_whose_sign_they_disagree_on": 0, "their_mean_span": "0.29 eV, or 9% of the shifts' mean size"}, "clean_face's_top_atoms'_binding_energies_in_r²SCAN_eV": ["As bonded to 3 Ga, 0.0 Å deep: 45.49"], "structure": {"about": "In Å, with z along the outward normal. The atoms with lines are numbered, and the rest of the species and the slab's nearest atoms follow.", "cell_ang": [[11.98, 0.0, 0.0], [0.0, 11.295, 0.0], [0.0, 0.0, 23.0]], "atoms": ["Mo1 0.00 0.00 0.00", "F2 -1.32 0.80 -1.23", "As3 0.00 -1.80 -2.22", "F 0.00 -0.21 1.83", "F 1.32 0.79 -1.23", "F 1.46 -1.11 0.21", "F 0.01 1.77 0.51", "F -1.46 -1.11 0.20", "Ga -1.92 2.55 -2.49", "Ga 1.92 2.55 -2.49", "Ga -2.13 -2.93 -2.62", "Ga 2.13 -2.93 -2.62", "Ga 0.00 -0.45 -4.29", "As 2.01 0.91 -4.28", "As -2.01 0.91 -4.28", "As 0.00 3.92 -1.96", "As -4.04 -1.68 -1.95", "As 4.04 -1.68 -1.95"]}, "run_times": ["the ground state of a slab in VASP, in PBEsol and then r²SCAN, with its answer to a field (67 atoms): 1,492 s on 16 vCPUs (AMD EPYC).", "the ground state of a slab in VASP, in PBEsol and then r²SCAN and then HSE06 (67 atoms): 1,078 s on 16 vCPUs (AMD EPYC).", "a core hole of a slab in VASP, in PBEsol and then r²SCAN, 3 runs (67 atoms): 411 to 832 s each on 16 vCPUs (AMD EPYC).", "a core hole of a slab in VASP, in PBEsol and then r²SCAN and then HSE06, 3 runs (67 atoms): 950 to 1,651 s each on 16 vCPUs (AMD EPYC).", "a core hole of a slab in VASP, in r²SCAN (67 atoms): 683 s on 16 vCPUs (Intel Xeon).", "a core hole of a slab in VASP, in r²SCAN and then HSE06 (67 atoms): 2,160 s on 16 vCPUs (AMD EPYC)."]}